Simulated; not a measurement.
{"formula": "FeSb2", "space_group": "Pnnm", "property": "a calculation that gave no result", "of": {"calculation": "the vibrations' shifts with pressure"}, "method": {"name": "the vibrations' shifts with pressure, for the crystal as relaxed in r²SCAN", "program": "dft"}, "notes": ["The remaining notes are on the crystal's structure and ground state.", "r²SCAN puts the magnetic metals Cr, Fe and Co too low in energy beside many of their compounds, so one that has been made can seem unstable, most of all where that element is among its competing phases.", "r²SCAN can give a metal moments that are too large, or that the real one lacks, and can choose the wrong order."], "caution": "The crystal's structure or ground state is in some doubt; see the notes after the results.", "structure": {"cell": {"a": 5.68, "b": 6.536, "c": 3.415}, "sites": [["Fe", "2a", 0, 0, 0], ["Sb", "4g", 0.1966, 0.3583, 0]], "relaxed_in": "r²SCAN", "starting_structure": "a measured one from the Crystallography Open Database"}, "ground_state": {"method": "r²SCAN", "program": "dft", "energy_above_hull_meV_per_atom": 74, "magnetic_order": "ferrimagnetic"}, "notes_on_the_results": {"notes": ["No shifts with pressure are given, since the energy jumps in a strained cell, as it does where the electrons end in another state.", "The remaining notes are on the crystal's structure and ground state.", "Its cell's c ends 7% longer than in the measured structure from which it began, which is beyond the usual error.", "In its magnetic order, a distortion strains the crystal by up to 0.4% and shifts atoms by up to 0.04 Å, which is averaged out in the structure that is given."]}, "run_times": {"this_calculation": ["r²SCAN relaxation in a fixed cell, 9 runs (6 atoms, 672 k-points, spin-polarised): from 23 s (1 step) to 46 s (4 steps) on 16 vCPUs (AMD EPYC), summing to 5.1 min."]}}